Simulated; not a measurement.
{"formula": "Cs2Mn(SO4)2·6H2O", "space_group": "P2_1/c", "property": "band gap", "method": {"name": "HSE06, without phonons or spin–orbit coupling", "program": "dft"}, "notes": ["The least direct gap is taken within one spin.", "Excitations within a partly filled d shell can absorb light far below this gap.", "Coordinates of k are in the reciprocal axes of the conventional cell.", "The remaining notes are on the crystal's structure and ground state.", "r²SCAN+U can choose the wrong magnetic order, or give one to a crystal that really has none."], "caution": "The crystal's structure or ground state is in some doubt; see the notes after the results.", "values": {"band_gap_eV": 5.42, "gap_type": "indirect, but nearly direct", "valence_top_at": "zone-boundary point k = (0.5, 0, 0)", "conduction_bottom_at": "Γ", "least_direct_gap_eV": 5.44, "least_direct_gap_at": "Γ", "sizes_of_the_largest_moments_within_atomic_spheres_μB": {"Mn": 4.3}}, "structure": {"cell": {"a": 6.388, "b": 12.946, "c": 9.388, "beta": 107.11}, "sites": [["Cs", "4e", 0.3546, 0.1441, 0.6324], ["Mn", "2a", 0, 0, 0], ["H", "4e", 0.0247, 0.6867, 0.6576], ["H", "4e", 0.079, 0.6011, 0.7814], ["H", "4e", 0.0899, 0.1312, 0.2426], ["H", "4e", 0.3182, 0.6442, 0.5205], ["H", "4e", 0.321, 0.1023, 0.219], ["H", "4e", 0.3443, 0.5661, 0.4014], ["S", "4e", 0.2612, 0.6441, 0.1025], ["O", "4e", 0.0013, 0.1138, 0.8237], ["O", "4e", 0.0613, 0.6811, 0.1376], ["O", "4e", 0.1649, 0.1149, 0.1683], ["O", "4e", 0.2007, 0.5783, 0.9681], ["O", "4e", 0.304, 0.5704, 0.4943], ["O", "4e", 0.3919, 0.7338, 0.08], ["O", "4e", 0.3977, 0.5821, 0.2299]], "relaxed_in": "r²SCAN+U (U = 1.7 eV on Mn)", "starting_structure": "a calculated one from the Materials Project"}, "ground_state": {"method": "r²SCAN+U", "program": "dft", "energy_above_hull_meV_per_atom": 0, "band_gap_eV": 4.32, "magnetic_order": "ferromagnetic", "kind_of_order_is_decided_in_this_method": false}, "notes_on_the_results": {"notes": ["Both edges belong to the majority spin.", "The remaining notes are on the crystal's structure and ground state.", "The magnetic order is undecided, since the lowest states are too close to rank with confidence.", "The gap depends on the order: in r²SCAN+U and on the same k-points, another state, with opposed spins and no net moment, has a gap that is 0.07 eV wider."], "on_the_method": {"known_error": "We have no test on such salts of divalent manganese, and in our tests on ten ionic halides without moments, to which it gave 4 to 6 eV, HSE06 was 1.1 to 2.6 eV narrower than the measured band gap."}}, "run_times": {"this_property": ["HSE06 single point with band energies (62 atoms, 8 k-points, bands at 4 k-points, spin-polarised): 47 s on 32 vCPUs (AMD EPYC)."]}}